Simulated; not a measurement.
{"formula": "BiRhTe", "space_group": "P2_13", "property": "electric field gradients and quadrupole couplings", "method": {"name": "r²SCAN", "program": "our DFT code", "known_error": "In our tests on 74 crystals, 83 quadrupole couplings of various elements lay typically 10% from the measured ones, and within 25% four times in five, though small ones can be far off."}, "notes": ["The gradients are for atoms at rest. Vzz is the tensor's principal value of largest size. A coupling is the size of eQVzz/h, for the isotope's tabulated quadrupole moment Q (Stone, IAEA, INDC(NDS)-0833, 2021, and for Bi arXiv:2503.19488). The gradients are calculated with harder PAW data than usual, which can change the gradients at elements other than Bi by about a tenth.", "Spin–orbit coupling is left out, which can move the gradients at and beside Bi and Te. In our tests it moved some heavy elements' by next to nothing, and Bi's in Bi₂Se₃ by over half.", "The remaining notes are on the crystal's structure and ground state.", "The ground state's two gaps alone don't show whether spin–orbit coupling has inverted the bands.", "Without spin–orbit coupling, the gap in r²SCAN of a compound of Pb, Bi or Po can be far wider than the real one, as it is in PbTe and Bi₂Te₃."], "values": {"sites": {"Bi": {"Vzz_1e21_V_per_m2": 74.3, "asymmetry": 0.0, "Vzz_axis": "along ⟨111⟩ (towards a neighbouring Te)", "isotope": "209Bi", "quadrupole_coupling_size_MHz": 759, "highest_NQR_line_MHz": 126}, "Rh": {"Vzz_1e21_V_per_m2": -3.95, "asymmetry": 0.0}, "Te": {"Vzz_1e21_V_per_m2": 4.4, "asymmetry": 0.0}}}, "structure": {"cell": {"a": 6.567}, "sites": [["Bi", "4a", 0.1188, 0.1188, 0.1188], ["Rh", "4a", 0.7561, 0.7561, 0.7561], ["Te", "4a", 0.3767, 0.3767, 0.3767]], "relaxed_in": "r²SCAN", "starting_structure": "a calculated one from the Materials Project"}, "ground_state": {"method": "r²SCAN", "program": "our DFT code", "energy_above_hull_meV_per_atom": 0, "magnetic_order": "none"}, "repeats": [{"of": "a calculation of field gradients", "report": ["Electric field gradients at Bi, by VASP in r²SCAN, for the crystal at rest. Vzz is the tensor's principal value of largest size, in 10²¹ V/m², and η its asymmetry. C_Q is the size of eQVzz/h, for ²⁰⁹Bi, which has spin 9/2 and Q = −422 mb. Every atom is held where it was in our DFT code's calculation of the field gradients.", "Bi: Vzz = +67.2 along ⟨111⟩ (towards a neighbouring Te) and η = 0, so ²⁰⁹Bi has C_Q = 686 MHz and its highest NQR line at 114 MHz.", "Among this site's atoms, Vzz lies along 4 different directions.", "Vzz at other sites: Rh −3.46, Te +4.16.", "Spin–orbit coupling is left out, which can move the gradients at and beside Bi and Te.", "In our tests in r²SCAN, gradients of over 10²¹ V/m² differed between the two codes by 2.5% in the median, and by 14% or more at one site in ten. At Bi, our DFT code's come from harder PAW data than its usual ones.", "The number of sites follows from the structure, which the repeat holds, so it isn't checked."]}], "notes_on_the_results": {"notes": ["Among the atoms of Bi, Vzz lies along 4 different directions.", "By Löwdin's projections, Bi's p orbital along the axis of Vzz holds 0.82 electrons, and the two across it 1.12 each on average. These counts move charge from anions to cations, so they compare only between sites with like neighbours, and to about 0.03 electron. In our tests such counts followed large changes of a gradient, but not always those of about 10%."]}, "run_times": {"this_property": ["Our DFT code, r²SCAN single point with electric field gradients (12 atoms, 128 k-points, 800 eV cutoff): 31 s on 4 vCPUs (AMD EPYC).", "Our DFT code, r²SCAN single point (12 atoms, 128 k-points): 18 s on 4 vCPUs (AMD EPYC).", "Together these used 3.3 vCPU-minutes."]}}